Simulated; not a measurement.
{"formula": "CaMg5Sb4", "space_group": "P-3m1", "property": "spin–orbit splittings at the band edges", "method": {"name": "r²SCAN with spin–orbit coupling", "program": "dft", "known_error": "In our tests on 11 semiconductors with no atom heavier than tellurium, r²SCAN's split-off energies were typically 5% under the measured ones (in Carrier and Wei, arXiv:cond-mat/0403409), while its gaps are usually too narrow, and its spin splittings have had only one test against measurement (Sakano et al., arXiv:1205.3005)."}, "notes": ["The bands, and so the gap, were made self-consistent with spin–orbit coupling, with no atom moved.", "The crystal has an inversion, which with time reversal keeps every level twofold, so no band's spins are split.", "Coordinates of k are in the reciprocal axes of the conventional cell.", "The remaining notes are on the crystal's structure and ground state.", "Without spin–orbit coupling, a narrow gap in r²SCAN+rVV10 of a compound of Sb, Te, Hg or Tl can be too wide as well as too narrow.", "With spin–orbit coupling a gap in r²SCAN+rVV10 is usually too narrow, so it needn't be nearer the real one than the gap without."], "structure": {"cell": {"a": 4.599, "c": 14.75}, "sites": [["Ca", "1a", 0, 0, 0], ["Mg", "1b", 0, 0, 0.5], ["Mg", "2d", "1/3", "2/3", 0.1907], ["Mg", "2d", "1/3", "2/3", 0.6769], ["Sb", "2d", "1/3", "2/3", 0.3889], ["Sb", "2d", "1/3", "2/3", 0.874]], "relaxed_in": "r²SCAN+rVV10", "starting_structure": "a calculated one, made by putting other elements into a structure from the Materials Project or the Crystallography Open Database and relaxing it with the learned potential PET-OMat"}, "values": {"r²SCAN_gap_without_the_coupling_eV": 0.76, "r²SCAN_gap_with_the_coupling_eV": 0.63, "valence_top_at": "Γ", "conduction_bottom_at": "near k = (0, 0.48, 0.17)", "valence_spin_splitting_meV": 0, "valence_spin_splitting_coefficient_α_eV_Å": 0, "conduction_spin_splitting_meV": 0, "conduction_spin_splitting_coefficient_α_eV_Å": 0}, "ground_state": {"method": "r²SCAN+rVV10", "program": "dft", "energy_above_hull_meV_per_atom": 5, "magnetic_order": "none"}, "notes_on_the_results": {"notes": ["Without the coupling, the valence edge at Γ has three levels within 294 meV. With it, the second pair of levels there lies 224 meV lower than the first, and the third 721 meV lower. The closest fit to one threefold level has a split-off energy of 567 meV. That doesn't count as a value, since without the coupling another level lies 571 meV lower, and the coupling here may be strong enough to mingle the two.", "Without the coupling, the conduction edge isn't a threefold level that lies clear of the other bands, so it gets no split-off energy."]}, "run_times": {"this_property": ["r²SCAN single point, 2 runs (10 atoms): 8 s (50 k-points) and 13 s (192 k-points) on 4 vCPUs (AMD EPYC).", "r²SCAN single point with band energies (10 atoms, 144 k-points, bands at 69 k-points): 10 s on 16 vCPUs (AMD EPYC).", "r²SCAN single point with band energies, 3 runs (10 atoms, 144 k-points): from 10 s (bands at 13 k-points) to 13 s (bands at 30 k-points) on 4 vCPUs (AMD EPYC), summing to 34 s.", "r²SCAN+SOC single point with band energies (10 atoms, 72 k-points, with a search for the band edges over many further k-points): 12 s on 16 vCPUs (AMD EPYC).", "Together these used 9.5 vCPU-minutes."]}}